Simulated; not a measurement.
{"formula": "Mg3Cu8Sn", "space_group": "R3m", "property": "plasma frequency and Fermi velocity", "method": {"name": "r²SCAN", "program": "The DFT code and BoltzTraP2 26.3.1", "known_error": "In our tests on 28 metals, its plasma frequencies missed the measured ones by 13% in the median and were mostly too high, most of all in the magnets Fe and FeSn, at 1.7 and 2.6 times the measured."}, "notes": ["BoltzTraP2 interpolated the bands from 968 irreducible k-points. The sums over the Fermi surface are at 300 K, without spin–orbit coupling. The plasma frequency is Drude's, unscreened. All electrons are taken to have one mean free path λ, which isn't calculated. Correlations that make electrons heavier are left out."], "structure": {"cell": {"a": 4.922, "c": 24.273}, "sites": [["Mg", "3a", 0, 0, 0], ["Mg", "3a", 0, 0, 0.1239], ["Mg", "3a", 0, 0, 0.4978], ["Cu", "3a", 0, 0, 0.3114], ["Cu", "3a", 0, 0, 0.8111], ["Cu", "9b", 0.1662, 0.8338, 0.3954], ["Cu", "9b", 0.1668, 0.8332, 0.8934], ["Sn", "3a", 0, 0, 0.6235]], "relaxed_in": "r²SCAN", "starting_structure": "a calculated one from the Alexandria database"}, "values": {"plasma_frequency_eV": 5.15, "rms_fermi_velocity_1e5_m_per_s": 6.37, "resistivity_times_mean_free_path_1e-16_ohm_m2": 12.9, "lowest_plasma_frequency_eV": 4.99, "highest_plasma_frequency_eV": 5.45, "resistivity_times_mean_free_path_along_best_axis_1e-16_ohm_m2": 11.8, "resistivity_times_mean_free_path_along_worst_axis_1e-16_ohm_m2": 13.5}, "ground_state": {"method": "r²SCAN", "program": "dft", "energy_above_hull_meV_per_atom": 10, "magnetic_order": "none"}, "notes_on_the_results": {"notes": ["The plasma frequency is 4.99 eV in the ab plane and 5.45 along c, with a root mean square of 5.15. On their own k-mesh, these sums have 0.35 states per eV and atom at the Fermi level.", "The resistivity times λ is 13.5 × 10⁻¹⁶ Ω m² in the ab plane and 11.8 along c, with a harmonic mean of 12.9."]}, "run_times": {"this_property": ["r²SCAN single point with band energies (12 atoms, 256 k-points, bands at 58 k-points): 31 s on 4 vCPUs (AMD EPYC).", "r²SCAN single point with band energies, 7 runs (12 atoms, 256 k-points): from 20 s (bands at 132 k-points) to 40 s (bands at 484 k-points) on 16 vCPUs (AMD EPYC), summing to 3.8 min.", "BoltzTraP2, band interpolation and Boltzmann transport, 4 runs (12 atoms, 5 bands): from 8 s (132 irreducible k-points) to 15 s (968 irreducible k-points) on 4 vCPUs (AMD EPYC), summing to 41 s.", "Together these used 66 vCPU-minutes."]}}